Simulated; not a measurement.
{"formula": "Zn2FeRh3O8", "space_group": "R-3m", "property": "magnetic ground state among collinear orders", "method": {"name": "r²SCAN+U (U = 2.5 eV on Fe)", "program": "dft", "known_error": "On oxides and halides with a U in our tests, it told rightly whether a magnet has a net moment or is an antiferromagnet in 158 of 184, missed measured ordered moments by 0.3 μB on average, and gave an order to 10 of 11 that really have none. Its competing phases and elements may have used one too. Put on one zero, their energies agreed within 0.13 meV per atom in nine of ten, but about one magnetic run in fifty ended in another state."}, "notes": ["The moments are spins alone, and a site's is that within a sphere whose radius is about 0.4 of its atom's shortest bond.", "A label such as O2 counts that element's sites, in the structure's order.", "In our tests on oxides, the gap in r²SCAN with a U missed measured ones by 0.5 eV on average, and was about as often too wide as too narrow."], "caution": "Some of these results are doubtful; see the notes after them.", "structure": {"cell": {"a": 6.07, "c": 14.383}, "sites": [["Zn", "6c", 0, 0, 0.3792], ["Fe", "3a", 0, 0, 0], ["Rh", "9d", 0.5, 0, 0.5], ["O", "6c", 0, 0, 0.24], ["O", "18h", 0.1539, 0.8461, 0.0856]], "relaxed_in": "r²SCAN+U (U = 2.5 eV on Fe)", "starting_structure": "a guess, made by putting other elements into another crystal's structure, and relaxing or resizing it with learned potentials"}, "values": {"magnetic_order": "antiferromagnetic", "kind_of_order_is_decided_in_this_method": true, "net_moment_μB_per_formula_unit": 0.0, "site_moments_μB": {"Fe": [4.0, -4.0], "O2": [0.09, -0.09]}, "list_of_orders": [{"order": "the ground state's order (spins opposed in 2/3 of the Fe–Fe pairs at 5.94 Å)", "energy_meV_per_magnetic_atom": -6.7}, {"order": "spins opposed in 1/3 of the Fe–Fe pairs at 5.94 Å", "energy_meV_per_magnetic_atom": -5.8}, {"order": "spins opposed in all of the Fe–Fe pairs at 5.94 Å", "energy_meV_per_magnetic_atom": -4.0}, {"order": "parallel spins", "energy_meV_per_magnetic_atom": 0}]}, "ground_state": {"method": "r²SCAN+U", "program": "dft", "energy_above_hull_meV_per_atom": 0}, "notes_on_the_results": {"notes": ["By their coarse meshes of k-points, the list's energies can be several meV off.", "Spins are opposed in 2/3 of the Fe–Fe pairs at 5.94 Å and in 2/3 at 6.07 Å. The spins form alternating (012) layers, 4.2 Å apart.", "This is the lowest state found from five collinear starts. The list's distances and energies, per Fe, are from rougher runs with fewer k-points, on the structure relaxed from parallel spins. With the full k-points, and relaxed only where that promised a gain, this state lies 6.7 meV per Fe below parallel spins. Relaxing this order promised next to no gain, so its structure is the one to which the parallel start relaxed. The list leaves out the state without moments, which lies at +2193."]}}